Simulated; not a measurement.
{"formula": "Nd2ONCl", "space_group": "P3m1", "property": "Bader charges", "method": {"name": "r²SCAN, with Bader's analysis of the density", "program": "our DFT code", "known_error": "In our tests on ten compounds of lanthanides with 4f in the core, our DFT code's charge on the lanthanide was 0.03 to 0.08 e higher than VASP's, and no other element's differed by more."}, "notes": ["Sites are numbered by element in the order of the structure's list, and are given only where an element's atoms differ by 0.05 e or more.", "A Bader charge is not an oxidation state: in a salt it's usually smaller, and in an alloy it also counts how the atoms share the space.", "Our own script averages the atoms' charges, and gives any maximum of the density on a bond between two like atoms of a non-metal or metalloid to those atoms.", "The remaining notes are on the crystal's structure and ground state.", "Nd is calculated as trivalent, with its 4f electrons held in the core, so their moment and levels are left out. Its PAW file is pslibrary's, regenerated with an added f projector that was set by agreement with VASP.", "The gap in r²SCAN is usually too narrow, but the 4f levels that are left out, above all Pr's and Tb's, can really lie inside a wide gap, and make the real one narrower still."], "structure": {"cell": {"a": 4.006, "c": 7.144}, "sites": [["Nd", "1a", 0, 0, 0], ["Nd", "1b", "1/3", "2/3", 0.3901], ["O", "1a", 0, 0, 0.3428], ["N", "1b", "1/3", "2/3", 0.0707], ["Cl", "1c", "2/3", "1/3", 0.6857]], "relaxed_in": "r²SCAN", "starting_structure": "a calculated one from the Alexandria database"}, "values": {"mean_charges_e": {"Nd": 2.0, "O": -1.4, "N": -1.76, "Cl": -0.83}, "charges_of_unlike_sites_e": {"Nd1": 1.96, "Nd2": 2.04}, "mean_basin_volumes_Å3": {"Nd": 18.7, "O": 14.8, "N": 18.1, "Cl": 29.0}}, "ground_state": {"method": "r²SCAN", "program": "our DFT code", "energy_above_hull_meV_per_atom": 0, "magnetic_order_without_4f_moments": "none"}, "run_times": {"this_property": ["Our DFT code, r²SCAN single point with Bader charges (5 atoms, 450 k-points): 17 s on 4 vCPUs (Intel Xeon)."]}}